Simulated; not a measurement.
{"formula": "Cu4CdZnSn2S8", "space_group": "P-42m", "property": "point defect", "of": {"defect": "F on S's site", "site": ["S", "4n", 0.2569, 0.2569, 0.142]}, "method": {"name": "r²SCAN supercell at one k-point, searched from several starting structures in PBEsol, corrected for its size, and set against HSE06's band edges", "program": "VASP 6.6.1, with our DFT code for the band edges and the permittivity, and pydefect 0.10.1 for the correction"}, "notes": ["F₂ is taken as no richer than at 1000 K and 1 bar, and all else is at 0 K.", "Only the nearest neighbours are listed, so longer bonds may be left out.", "The remaining notes are on the crystal's structure and ground state.", "r²SCAN puts Cu's and Ag's filled d levels too high, so such a compound's gap is typically 0.6 to 1.1 eV too narrow, and can close."], "caution": "Some of these results are doubtful; see the notes after them.", "values": {"host_band_gap_eV": 1.14, "stable_charges": [1, -1], "transition_levels": [{"charges": "+1/-1", "above_valence_band_eV": 0.76, "below_conduction_band_eV": 0.37}], "formation_energy_with_fermi_level_at_valence_band_top_eV": {"+1": 0.46, "-1": 1.99}, "formation_energy_with_fermi_level_in_mid_gap_eV": 1.03, "growth_for_these_energies": {"favours_the_defect": "most", "chemical_potentials_from_elements_at_0_K_eV": {"F": -3.53, "S": -0.84}, "in_equilibrium_with": ["the phases into which the crystal would decompose, in its place", "elemental Cu", "solid SnS from the Materials Project", "solid Cu₃SnS₄ from Alexandria", "solid SnF₂ from the Materials Project"]}}, "structure": {"cell": {"a": 5.488, "c": 10.894}, "sites": [["Cu", "4m", 0, 0.5, 0.256], ["Cd", "1a", 0, 0, 0], ["Zn", "1b", 0.5, 0.5, 0.5], ["Sn", "1c", 0, 0, 0.5], ["Sn", "1d", 0.5, 0.5, 0], ["S", "4n", 0.2569, 0.2569, 0.142], ["S", "4n", 0.2558, 0.2558, 0.6303]], "relaxed_in": "r²SCAN", "starting_structure": "a calculated one from the Materials Project"}, "ground_state": {"method": "r²SCAN", "program": "our DFT code", "energy_above_hull_meV_per_atom": 10, "magnetic_order": "none"}, "notes_on_the_results": {"notes": ["Charges from +1 to −1 were calculated, in a supercell of 64 atoms whose images lie 11.0 Å apart. There, at one mean-value k-point, away from Γ, VASP relaxed twelve defect structures with PBEsol, and then, with r²SCAN, the best at each charge that the defect held. A relaxation stops, often at its first step in the second functional, once it is predicted to gain under 4 meV more in the first or 8 meV in the second, and that gain is counted. One that runs out of steps may have up to 50 meV left. The size correction (after Kumagai and Oba) uses a static permittivity of 11.0 to 11.5 by axis, from our DFT code's perturbation theory with r²SCAN. That functional gives this crystal a direct gap of only 0.31 eV, so the permittivity is a rough one, from a coarse k-mesh that avoids the points of high symmetry. Of two sites it is on the one that is lowest at a charge of +1, by 0.13 eV in PBEsol. Its other charges were started only there, and on another site its levels may differ.", "Aligned by the mean electrostatic potential, HSE06's valence-band top lies 0.68 eV below r²SCAN's, and its conduction-band bottom 0.12 eV above r²SCAN's, whose gap is 0.33 eV with the supercell's settings. These values leave out spin–orbit coupling, which narrows the ground state's gap by 0.02 eV. Unless it is said below, a deep level stays put while those edges move, so its depth changes by that edge's shift.", "The level (+1/−1) takes more than one electron at once (negative U), and there the charge 0 lies 0.36 eV higher by a hydrogen-like estimate.", "At a charge of +1, it has 1 Sn at 2.03 Å and 1 Cd at 2.34 Å, where S had 2 Cu at 2.30 Å, 1 Sn at 2.44 Å and 1 Cd at 2.52 Å (of which 2 Cu are now 3.33 to 3.39 Å away), and lies 0.8 Å off the site. At a charge of −1, it has 2 Cu at 2.21 Å and 1 Cd at 2.27 Å, where S had 2 Cu at 2.30 Å, 1 Sn at 2.44 Å and 1 Cd at 2.52 Å (of which 1 Sn is now 3.01 Å away), and lies 0.9 Å off the site.", "These energies put the crystal 10 meV per atom above its competing phases of other formulas, which is within the functional's error, so it is taken as level with them, which narrows the chemical potentials' range or fixes them."], "on_the_method": {"known_error": "Twenty donors' levels were 0.15 eV from measured ones on average, but the seven deeper than 0.1 eV were 0.4 off and the worst 1.4; formation energies were 0.5 eV off for Schottky and Frenkel pairs, nearly all in halides, and a like calculation of neutral oxygen vacancies was 0.8 eV off."}}, "run_times": {"this_property": ["Our DFT code, r²SCAN single point (16 atoms, 36 k-points): 11 s on 4 vCPUs (Intel Xeon).", "Our DFT code, HSE06 single point with band energies (16 atoms, 75 k-points, bands at 4 k-points): 4.2 min on 16 vCPUs (Intel Xeon).", "Our DFT code, r²SCAN single point with band energies (16 atoms, 64 k-points, bands at 4 k-points): 12 s on 4 vCPUs (Intel Xeon).", "Our DFT code, r²SCAN DFPT permittivity and Born charges with their ground state (16 atoms, 32 k-points): 3.0 min on 16 vCPUs (Intel Xeon).", "Our DFT code, r²SCAN DFPT Γ-point phonons with their ground state (16 atoms, 32 k-points): 17 min on 16 vCPUs (Intel Xeon).", "pydefect, finite-size charge corrections, 11 runs: 2 to 3 s each on 4 vCPUs (AMD EPYC), summing to 31 s.", "Its runs, timed or not, include those on the perfect crystal, and any on an element, but not those behind its hull of competing phases."]}}